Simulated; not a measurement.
{"material": "amorphous SiO₂/largely crystalline HfO₂ with an oxide layer of 75% Dy and 25% Ge", "family": "dipole layers between amorphous silica and largely crystalline hafnia", "design": {"dopant": "Ge", "codopant": "Dy", "share": 75}, "added_cations_1e14_per_cm2": {"Dy": 5.44, "Ge": 1.81}, "method": "Learned potentials made this structure. NEP89 quenched the two films, and PET-MAD relaxed them, and then, with every mass set to 25 u, melted the middle of the stack at 5000 K, held it at 3200 K for 4.5 ps, cooled it to 1400 K in 9 ps and then to 100 K, and relaxed it. r²SCAN in our DFT code at 500 eV (PAW, Γ point, dipole correction) then relaxed it for up to 12 steps, towards 0.12 eV/Å. Atoms tagged 0 stayed where the potentials put them, and those tagged 2 moved as one body. The undoped stacks' and crystalline oxides' values were calculated beforehand in our DFT code, with the same PAW files. A threshold shift is the vacuum step of a blank, which is the same stack with a layer of HfO₂, less this stack's. The learned potential is poor for open 4f shells, so it melted Y in place of Dy, and only the DFT relaxation tells the two apart. There Dy is trivalent, with its 4f electrons held in the core, so their levels are left out of the gap.", "check_against_measurements": "This method missed its check: for six elements, differences between mean shifts were 0.32 V off, where 0.25 was allowed and predicting no change gives 0.44. That supports a large change's direction, and not its size. The other quantities are unchecked. Measured with Dy alone, in other stacks: about −0.25 V from a 1 nm cap, of which an unknown share reached the interface (Van Elshocht et al., Journal of Vacuum Science and Technology B 27, 209, 2009). No measured shift was compared for Ge.", "limits": "There is no silicon channel, gate metal or fixed charge, and the layer was put at the interface by hand. The potentials have no explicit long-range electrostatics. PET-MAD's energies favour large dipoles more than r²SCAN's do, so it probably exaggerates differences between layers. The slab's free faces can set its gap. The melt's height is fixed by an assumed volume for each oxide, which the added thickness mostly repeats.", "note": "This is one small glass. Its step scatters from glass to glass by 0.6 to 1.2 V, depending on the layer, so only the mean of many is a prediction. A state's shares are as our DFT code divides it among the atoms, and another division would give other shares.", "caution": "Some of these results are doubtful; see the notes after them.", "zero_of_the_shifts": "The blank only adds HfO₂ to HfO₂, which should shift nothing, yet its vacuum step lies 0.26 ± 0.05 V from that of the stack with no layer, for an unknown cause. So the zero of these shifts is unsure by about that much, and those from the blank were mostly more negative than the measured ones.", "threshold_shift_of_all_cells_V": {"mean": -0.312, "standard_error": 0.073, "cells": 125, "mean_from_the_stack_with_no_layer": -0.043}, "r2SCAN": {"vacuum_step_hafnia_less_silica_eV": 0.014, "slab_gap_eV": 3.949, "highest_filled_state_shares": {"O": 0.96, "Si": 0.0, "Hf": 0.04, "Dy": 0.0, "Ge": 0.0}, "lowest_empty_state_shares": {"O": 0.64, "Si": 0.12, "Hf": 0.04, "Dy": 0.14, "Ge": 0.07}, "threshold_shift_V": -1.599, "largest_force_left_eV_per_angstrom": 0.097, "dopants": {"Dy": {"effective_coordination_number": 5.19, "oxygen_bond_angstrom": 2.259, "share_of_its_oxygens_on_Si": 0.3, "share_of_its_oxygens_on_Hf": 0.7}, "Ge": {"effective_coordination_number": 3.92, "oxygen_bond_angstrom": 1.759, "share_of_its_oxygens_on_Si": 0.25, "share_of_its_oxygens_on_Hf": 0.25}}, "Si_O_Si_bridges": 41, "oxygens_on_one_Si": 14, "O_O_bonds": 0}, "structure_from_the_learned_potentials": {"cell_angstrom": [10.5, 10.5, 29.0], "elements": "O O Si O O O O Si O O O Si O O O Si O Si Si O O O O O O O Si O Si Si O O O Si O O Si O Si O Si O O O O Si O O Si O Si O O O O Si O O Si O O Si Si O O Si Si O Si Si O O O Hf O Hf O Hf Hf Hf Hf Hf O O O O O Hf O O O O O O O Hf O Hf O Hf O Hf O O Hf O Hf O Hf O O O Hf O O O O Hf O O O O O Hf O Hf Hf O O O Hf O Hf O O O O Hf O Hf O O O O O O O O Dy O O Dy O Dy Dy O O Dy Dy O Ge Ge O O O", "tags": "011101100111100111110100110110010101000001100110000011000111101100001101111222121222221211121211222122211122121111222122121211211211111122222121111111111111111111111", "positions_angstrom": [[8.967, 6.445, 8.187], [9.39, 1.399, 17.526], [1.994, 4.672, 11.806], [5.033, 6.607, 9.866], [9.405, 0.626, 8.073], [9.785, 7.579, 11.659], [9.297, 5.154, 10.402], [9.169, 3.607, 6.318], [5.308, 5.463, 5.359], [6.812, 2.359, 16.214], [10.455, 9.752, 16.25], [8.542, 8.664, 11.485], [4.322, 7.903, 11.943], [7.286, 8.563, 7.95], [1.901, 3.538, 7.6], [0.993, 10.429, 11.855], [8.711, 10.155, 10.69], [2.071, 4.376, 8.962], [9.776, 10.226, 9.401], [3.062, 9.268, 9.678], [4.008, 9.13, 7.44], [3.679, 4.626, 9.034], [6.119, 5.39, 7.792], [0.86, 5.498, 8.86], [4.791, 10.235, 11.449], [6.186, 0.664, 14.142], [3.455, 10.267, 8.435], [8.645, 5.711, 13.029], [3.617, 9.149, 11.167], [6.698, 5.622, 6.24], [3.082, 10.198, 5.278], [0.641, 10.498, 10.237], [2.336, 0.606, 7.611], [10.011, 0.853, 16.12], [7.866, 4.524, 5.893], [3.826, 2.057, 11.282], [9.377, 0.523, 6.446], [7.292, 7.122, 5.884], [1.704, 3.716, 5.997], [3.676, 7.601, 5.144], [1.979, 0.696, 6.016], [2.382, 9.564, 12.127], [7.921, 9.094, 12.903], [3.804, 6.419, 7.324], [4.608, 0.813, 8.958], [2.774, 2.121, 12.526], [6.477, 1.572, 10.878], [8.884, 2.026, 5.994], [8.414, 7.812, 8.861], [9.402, 3.874, 7.903], [4.685, 5.792, 8.515], [0.396, 0.261, 5.869], [1.735, 3.789, 10.445], [1.339, 1.474, 12.161], [2.661, 4.949, 5.434], [9.754, 5.168, 8.808], [0.123, 4.007, 5.636], [0.652, 5.432, 12.261], [6.202, 0.925, 15.784], [3.194, 5.7, 11.534], [7.717, 7.8, 10.342], [7.172, 8.71, 6.317], [9.695, 5.948, 11.785], [7.436, 3.244, 12.992], [8.358, 9.813, 5.948], [4.127, 9.036, 5.823], [3.829, 6.07, 5.741], [2.122, 2.226, 5.44], [4.648, 6.371, 11.436], [5.003, 1.155, 10.562], [5.762, 9.239, 5.651], [9.779, 8.699, 8.873], [3.712, 1.729, 20.098], [7.16, 3.09, 18.08], [10.424, 9.845, 12.863], [3.811, 9.434, 22.321], [0.309, 5.552, 23.801], [2.058, 1.597, 23.425], [7.102, 8.52, 17.488], [7.306, 4.19, 22.331], [5.648, 5.768, 19.719], [2.059, 6.849, 23.429], [9.049, 5.6, 21.85], [7.311, 7.998, 23.856], [9.046, 0.349, 21.838], [0.308, 7.995, 23.852], [3.805, 9.659, 20.162], [0.308, 4.186, 22.326], [7.269, 9.868, 20.294], [1.997, 7.447, 17.218], [7.016, 10.206, 16.427], [5.561, 8.319, 22.04], [4.558, 0.567, 16.008], [2.058, 5.599, 21.846], [0.295, 1.624, 19.79], [9.421, 9.094, 14.546], [7.306, 2.745, 23.854], [7.308, 9.436, 22.321], [9.055, 3.073, 22.038], [9.031, 0.359, 19.658], [9.058, 8.319, 22.037], [0.307, 9.435, 22.323], [7.303, 0.303, 23.796], [0.298, 9.64, 20.111], [3.778, 8.474, 18.259], [0.316, 4.465, 20.12], [9.054, 1.599, 23.424], [5.557, 3.073, 22.04], [2.056, 0.544, 19.745], [5.56, 5.602, 21.848], [3.742, 3.379, 16.308], [2.091, 9.675, 18.236], [2.854, 1.732, 15.959], [5.409, 1.95, 18.327], [3.81, 0.3, 23.794], [2.06, 3.07, 22.035], [0.309, 2.743, 23.847], [0.313, 8.488, 18.242], [5.556, 0.35, 21.836], [3.809, 7.994, 23.852], [0.795, 1.841, 15.823], [2.059, 8.32, 22.037], [5.505, 9.534, 18.356], [5.56, 6.849, 23.434], [8.843, 4.284, 17.7], [3.813, 3.159, 18.612], [5.556, 1.596, 23.424], [8.87, 9.26, 18.367], [3.874, 4.463, 20.216], [0.3, 0.302, 23.794], [5.56, 0.494, 19.762], [0.611, 7.076, 19.651], [2.028, 5.707, 19.755], [5.498, 4.562, 18.045], [8.08, 7.936, 15.637], [5.147, 7.454, 16.967], [7.305, 5.553, 23.812], [9.057, 6.85, 23.433], [3.805, 2.742, 23.854], [3.809, 4.186, 22.328], [2.056, 0.347, 21.841], [0.221, 7.406, 14.884], [3.808, 5.552, 23.803], [2.157, 4.458, 18.222], [7.575, 1.772, 19.506], [2.484, 3.651, 12.952], [3.031, 6.243, 14.912], [9.07, 0.659, 14.772], [4.722, 5.475, 16.0], [2.35, 1.798, 17.965], [2.706, 9.053, 15.036], [9.055, 5.851, 19.505], [9.632, 6.883, 17.581], [9.005, 6.018, 15.798], [4.302, 9.915, 13.995], [6.748, 5.314, 14.951], [5.795, 5.646, 12.289], [7.678, 1.17, 12.681], [0.327, 3.098, 18.258], [3.803, 6.905, 19.469], [7.062, 4.868, 13.285], [1.972, 7.514, 15.43], [3.278, 1.365, 13.868], [7.049, 7.011, 19.033], [7.209, 4.478, 20.095]]}, "structure_after_r2SCAN": {"cell_angstrom": [10.5, 10.5, 29.0], "elements": "O O Si O O O O Si O O O Si O O O Si O Si Si O O O O O O O Si O Si Si O O O Si O O Si O Si O Si O O O O Si O O Si O Si O O O O Si O O Si O O Si Si O O Si Si O Si Si O O O Hf O Hf O Hf Hf Hf Hf Hf O O O O O Hf O O O O O O O Hf O Hf O Hf O Hf O O Hf O Hf O Hf O O O Hf O O O O Hf O O O O O Hf O Hf Hf O O O Hf O Hf O O O O Hf O Hf O O O O O O O O Dy O O Dy O Dy Dy O O Dy Dy O Ge Ge O O O", "tags": "011101100111100111110100110110010101000001100110000011000111101100001101111222121222221211121211222122211122121111222122121211211211111122222121111111111111111111111", "positions_angstrom": [[8.967, 6.445, 8.187], [9.386, 1.656, 17.194], [1.982, 4.733, 11.789], [5.019, 6.64, 9.839], [9.405, 0.626, 8.073], [9.824, 7.638, 11.555], [9.299, 5.161, 10.395], [9.169, 3.607, 6.318], [5.308, 5.463, 5.359], [6.82, 2.628, 15.913], [10.46, 10.021, 15.975], [8.552, 8.707, 11.433], [4.323, 7.968, 11.92], [7.286, 8.563, 7.95], [1.901, 3.538, 7.6], [0.99, 10.487, 11.756], [8.7, 10.17, 10.597], [2.072, 4.382, 8.962], [9.789, 10.21, 9.357], [3.058, 9.269, 9.662], [4.008, 9.13, 7.44], [3.682, 4.623, 9.023], [6.119, 5.39, 7.792], [0.86, 5.498, 8.86], [4.752, 10.312, 11.436], [6.176, 0.907, 13.877], [3.455, 10.267, 8.435], [8.63, 5.857, 12.962], [3.598, 9.204, 11.157], [6.698, 5.622, 6.24], [3.082, 10.198, 5.278], [0.665, 10.503, 10.139], [2.336, 0.606, 7.611], [10.01, 1.115, 15.797], [7.866, 4.524, 5.893], [3.844, 2.158, 11.15], [9.377, 0.523, 6.446], [7.292, 7.122, 5.884], [1.704, 3.716, 5.997], [3.676, 7.601, 5.144], [1.979, 0.696, 6.016], [2.344, 9.603, 12.083], [7.873, 9.149, 12.809], [3.804, 6.419, 7.324], [4.608, 0.813, 8.958], [2.775, 2.174, 12.371], [6.5, 1.611, 10.763], [8.884, 2.026, 5.994], [8.414, 7.812, 8.861], [9.402, 3.874, 7.903], [4.685, 5.792, 8.515], [0.396, 0.261, 5.869], [1.726, 3.815, 10.444], [1.334, 1.544, 11.996], [2.661, 4.949, 5.434], [9.754, 5.168, 8.808], [0.123, 4.007, 5.636], [0.634, 5.466, 12.254], [6.222, 1.19, 15.513], [3.137, 5.791, 11.461], [7.714, 7.801, 10.33], [7.172, 8.71, 6.317], [9.706, 6.017, 11.739], [7.51, 3.385, 12.784], [8.358, 9.813, 5.948], [4.127, 9.036, 5.823], [3.829, 6.07, 5.741], [2.122, 2.226, 5.44], [4.605, 6.437, 11.405], [5.018, 1.202, 10.52], [5.762, 9.239, 5.651], [9.786, 8.687, 8.825], [3.671, 1.998, 19.747], [7.111, 3.394, 17.785], [10.348, 9.933, 12.689], [3.769, 9.7, 21.938], [0.268, 5.819, 23.418], [2.017, 1.864, 23.041], [7.071, 8.775, 17.215], [7.265, 4.456, 21.948], [5.583, 6.044, 19.371], [2.018, 7.116, 23.046], [9.008, 5.867, 21.466], [7.27, 8.264, 23.473], [9.005, 0.616, 21.455], [0.267, 8.262, 23.468], [3.764, 9.922, 19.774], [0.267, 4.453, 21.943], [7.226, 10.118, 19.892], [1.947, 7.579, 16.998], [7.056, 10.452, 16.103], [5.52, 8.586, 21.657], [4.59, 0.813, 15.778], [2.016, 5.866, 21.462], [0.266, 1.893, 19.44], [9.36, 9.245, 14.416], [7.265, 3.011, 23.47], [7.267, 9.702, 21.938], [9.014, 3.34, 21.654], [9.004, 0.633, 19.287], [9.016, 8.586, 21.654], [0.266, 9.701, 21.939], [7.262, 0.569, 23.412], [0.273, 9.916, 19.744], [3.735, 8.748, 17.869], [0.288, 4.729, 19.729], [9.013, 1.866, 23.04], [5.516, 3.34, 21.656], [2.021, 0.8, 19.378], [5.519, 5.868, 21.464], [3.725, 3.591, 15.959], [2.056, 9.927, 17.857], [2.845, 1.938, 15.667], [5.386, 2.24, 17.997], [3.769, 0.566, 23.411], [2.019, 3.337, 21.651], [0.268, 3.01, 23.463], [0.288, 8.726, 17.957], [5.514, 0.617, 21.452], [3.768, 8.261, 23.468], [0.78, 2.101, 15.467], [2.018, 8.587, 21.654], [5.459, 9.811, 17.982], [5.519, 7.115, 23.051], [8.817, 4.55, 17.346], [3.768, 3.422, 18.271], [5.515, 1.862, 23.041], [8.859, 9.506, 18.028], [3.824, 4.741, 19.845], [0.259, 0.569, 23.411], [5.526, 0.76, 19.395], [0.555, 7.349, 19.396], [1.989, 5.996, 19.363], [5.427, 4.841, 17.698], [8.024, 8.079, 15.444], [5.098, 7.729, 16.562], [7.264, 5.82, 23.428], [9.016, 7.117, 23.05], [3.764, 3.009, 23.47], [3.767, 4.453, 21.945], [2.014, 0.614, 21.458], [0.194, 7.613, 14.671], [3.767, 5.819, 23.42], [2.127, 4.718, 17.842], [7.546, 2.036, 19.153], [2.508, 3.686, 12.893], [2.956, 6.418, 14.61], [9.061, 0.884, 14.473], [4.686, 5.696, 15.698], [2.303, 2.051, 17.635], [2.76, 9.215, 14.983], [9.027, 6.104, 19.183], [9.646, 7.114, 17.304], [8.972, 6.142, 15.596], [4.409, 9.982, 13.926], [6.756, 5.446, 14.826], [5.717, 5.685, 12.269], [7.774, 1.306, 12.522], [0.302, 3.364, 17.909], [3.783, 7.179, 19.091], [7.072, 4.96, 13.183], [1.937, 7.68, 15.209], [3.272, 1.355, 13.66], [7.006, 7.257, 18.69], [7.157, 4.728, 19.702]]}, "notes_on_the_results": {"known_limit": "Where our DFT code holds a lanthanide's 4f shell in the core, it uses pslibrary's PAW files with an added f projector. That projector was set by agreement with VASP, so a repeat in VASP isn't wholly independent. "}, "run_times": ["melt and quench of 2 cells with the learned potential PET-MAD, 64 runs (165 atoms): 2,456 to 5,057 s each on 4 vCPUs (AMD EPYC, Intel Xeon).", "r²SCAN relaxation in our DFT code, 128 runs (165 atoms): 150 to 1,393 s each on 16 vCPUs (AMD EPYC, Intel Xeon).", "HSE06 single point in our DFT code, 3 runs (165 atoms): 461 to 1,679 s each on 16 vCPUs (AMD EPYC, Intel Xeon)."]}